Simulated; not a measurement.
{"formula": "Ni2SbTe2", "space_group": "P6_3/mmc", "property": "one free layer's structure and bands, and the energy to peel it off the crystal", "method": {"name": "r²SCAN+rVV10", "program": "dft", "known_error": "In our tests its exfoliation energies lay within the wide scatter of measurements for three crystals and 35% under the one measurement for a fourth, and of gapless layers only graphene has been compared, whose work function it put 0.3 eV too low."}, "notes": ["The layer's values leave out spin–orbit coupling.", "The shortest contact between the crystal's layers is Te–Te.", "The layer was relaxed with about 14 Å of vacuum between its images, keeping its symmetry, and wasn't tested for distortions or unstable vibrations. Its cell is converged to about 0.3% by its stress, with any steps made between relaxations in fixed cells.", "The space group and the ground state are the bulk crystal's, as are the sizes of the errors in the later notes, though their warnings about the method hold for the layer too."], "values": {"exfoliation_energy_meV_per_Å2": 28.1, "exfoliation_energy_meV_per_atom": 74, "layer_band_gap_eV": 0.0, "layer_states_at_fermi_level_per_eV_per_atom": 0.41, "layer_work_function_eV": 4.85, "layer_magnetic_order": "none", "layer_thickness_between_outermost_nuclei_Å": 5.14, "layer_strain_when_freed_percent": -1.1, "layer_spacing_in_the_crystal_Å": 7.95, "shortest_contact_between_layers_Å": 3.67}, "structure": {"free_layer": {"layer_group_in_its_standard_setting": "p-6m2", "cell": {"a": 3.845, "b": 3.845, "gamma": 120.0}, "columns": ["element", "x", "y", "height_Å"], "atoms": [["Ni", 0.6667, 0.3333, -1.312], ["Ni", 0.6667, 0.3333, 1.312], ["Sb", 0.3333, 0.6667, 0.0], ["Te", 0.0, 0.0, -2.571], ["Te", 0.0, 0.0, 2.571]], "relaxed_in": "r²SCAN+rVV10"}, "bulk_crystal": {"cell": {"a": 3.889, "c": 15.902}, "sites": [["Ni", "4e", 0, 0, 0.1675], ["Sb", "2c", "1/3", "2/3", 0.25], ["Te", "4f", "1/3", "2/3", 0.5914]], "relaxed_in": "r²SCAN+rVV10", "starting_structure": "a measured one from the Crystallography Open Database"}}, "ground_state": {"method": "r²SCAN+rVV10", "program": "dft", "energy_above_hull_meV_per_atom": 0, "magnetic_order": "none"}, "run_times": {"this_property": ["r²SCAN+rVV10 single point, 5 runs (10 atoms, 980 k-points): 10 to 35 s each on 16 vCPUs (AMD EPYC), summing to 1.8 min.", "r²SCAN+rVV10 single point, 4 runs (5 atoms, cell with vacuum): from 10 s (196 k-points) to 24 s (196 k-points, spin-polarised) on 4 vCPUs (AMD EPYC), summing to 65 s.", "r²SCAN+rVV10 relaxation in a fixed cell, 3 runs (5 atoms, 196 k-points, cell with vacuum, 4 steps): 14 to 16 s each on 4 vCPUs (AMD EPYC), summing to 45 s.", "r²SCAN+rVV10 single point with band energies (5 atoms, 225 k-points, bands at 114 k-points, cell with vacuum): 12 s on 16 vCPUs (AMD EPYC).", "Together these used 39 vCPU-minutes."]}}